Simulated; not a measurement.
{"formula": "Ba3Ge5", "space_group": "Cmcm", "property": "surface energy and work function", "of": {"face": "(1 1 0)", "termination": "Ge, with Ba at 0.78 Å beneath it as cut"}, "method": {"name": "r²SCAN on a slab", "program": "dft", "known_error": "In our r²SCAN tests, work functions were 0.2 eV too low on average and up to 0.7 (37 faces of 16 crystals), and five elements' mean surface energies within 21% of measurement; compounds' are untested."}, "notes": ["The surface stress is rough: in our test on one face of a metal, it went from 0.8 to 1.9 N/m with the mesh and the thickness.", "The cut breaks 25.6 Ba–Ge (3.40 to 3.71 Å) bonds per nm², for the two new faces together.", "The slab is bare and stoichiometric. A learned potential (PET-OMat) chose its cut and starting positions, from which r²SCAN relaxed it. A reconstruction may have been missed, and no other thickness was tried."], "structure": {"cell": {"a": 10.362, "b": 8.686, "c": 10.388}, "sites": [["Ba", "4c", 0, 0.1544, 0.25], ["Ba", "8e", 0.2892, 0, 0], ["Ge", "4c", 0, 0.5716, 0.25], ["Ge", "8f", 0, 0.2045, 0.5732], ["Ge", "8g", 0.1785, 0.7843, 0.25]], "relaxed_in": "r²SCAN", "starting_structure": "a calculated one from the Materials Project", "slab": {"atoms": 32, "thickness_A": 13.3, "surface_cell": {"a": 6.76, "b": 10.39, "gamma": 90.0}}}, "values": {"surface_energy_J_per_m2": 0.66, "work_function_eV": 2.82, "tensile_surface_stress_averaged_over_directions_N_per_m": 0.2, "outer_atoms_move_out_from_slab_middle_A": {"Ge": -0.12}}, "ground_state": {"method": "r²SCAN", "program": "dft", "energy_above_hull_meV_per_atom": 13, "magnetic_order": "none"}, "notes_on_the_results": {"notes": ["Another cut of this face gives 0.56 J/m²."]}, "run_times": {"this_property": ["The learned potential PET-OMat, first guess at the structure, which DFT may not use (16 atoms): 10 s on 4 vCPUs (Intel Xeon).", "The learned potential PET-OMat, screening and relaxations of candidate slabs, 3 runs (at most 112 atoms): from 32 s (1 face) to 2.9 min (13 faces) on 16 vCPUs, summing to 4.4 min.", "r²SCAN relaxation in a fixed cell, 5 runs (cell with vacuum): from 36 s (16 atoms, 36 k-points, 5 steps) to 67 s (32 atoms, 24 k-points, 6 steps) on 16 vCPUs (AMD EPYC), summing to 4.7 min.", "r²SCAN single point, 9 runs: from 19 s (16 atoms, 448 k-points) to 66 s (16 atoms, 480 k-points) on 16 vCPUs (AMD EPYC), summing to 7.0 min.", "Together these used 4.3 vCPU-hours.", "These runs were for 5 cuts of its faces together."]}}